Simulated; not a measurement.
{"formula": "K2LiGaF6", "space_group": "Fm-3m", "property": "point defect", "of": {"defect": "Mg on Li's site"}, "method": {"name": "HSE06 supercell at one k-point, with the atoms held where r²SCAN left them after a search in PBEsol, and corrected for its size", "program": "VASP 6.6.1, with our DFT code for the band gap and the permittivities, and pydefect 0.10.1 for the correction"}, "notes": ["Charges from +1 to −1 were calculated, in a supercell of 60 atoms whose images lie 9.7 Å apart. There, at one mean-value k-point, away from Γ, VASP relaxed ten defect structures with PBEsol, and then, with r²SCAN, the best at each charge that the defect held. A relaxation stops, often at its first step in the second functional, once it is predicted to gain under 4 meV more in the first or 8 meV in the second, and that gain is counted. One that runs out of steps may have up to 50 meV left. The size correction (after Kumagai and Oba) uses a static permittivity of 7.3.", "This Mg has its usual valence at a charge of +1, so at −1 the last electrons may be trapped on the host's atoms beside it, or lie in its own 3s shell. Only the nearest neighbours are listed, so longer bonds may be left out.", "The remaining notes are on the crystal's structure and ground state.", "The gap of a halide in r²SCAN is typically 25 to 35% too narrow, by our tests."], "caution": "Some of these results are doubtful; see the notes after them.", "values": {"host_band_gap_eV": 9.03, "stable_charges": [1, -1], "transition_levels": [{"charges": "+1/-1", "above_valence_band_eV": 7.63, "below_conduction_band_eV": 1.4}]}, "structure": {"cell": {"a": 7.926}, "sites": [["K", "8c", 0.25, 0.25, 0.25], ["Li", "4a", 0, 0, 0], ["Ga", "4b", 0.5, 0.5, 0.5], ["F", "24e", 0.2604, 0, 0]], "relaxed_in": "r²SCAN", "starting_structure": "a calculated one from the Materials Project"}, "ground_state": {"method": "r²SCAN", "program": "our DFT code", "energy_above_hull_meV_per_atom": 0, "magnetic_order": "none"}, "notes_on_the_results": {"notes": ["VASP then ran HSE06 on three of the defect's structures and on the perfect cell, with the atoms held. Those are the states that were stable in r²SCAN or might become so, and the hybrid hasn't tested any other charge. The valence-band top is the perfect cell's highest level, moved by r²SCAN's step from its k-point to the true top, and the gap of 9.0 eV is HSE06's by our DFT code.", "As the Fermi level rises through the gap, the defect's charge goes from +1 to −1. (+1/−1) lies 7.63 eV above the valence-band top and 1.40 eV below the conduction-band bottom. It takes more than one electron at once (negative U), and there the charge 0 lies 0.52 eV higher.", "Counting from the valence-band top, the study from r²SCAN's energies, in the same gap, has (+1/0) at 6.88 eV; (0/−1) unsettled at 8.46 eV. That study's energy at a charge of 0 isn't plain r²SCAN's, whose self-interaction tends to spread a carrier. The trapped electron's energy is taken from its orbital, as calculated in the same structure without that carrier. Not all of that study's levels are settled.", "At a charge of +1, it has 6 F at 1.99 Å, where Li had 6 F at 2.06 Å. At a charge of −1, it has 6 F at 1.82 to 2.01 Å, where Li had 6 F at 2.06 Å.", "With self-interaction taken out, the study in r²SCAN traps an electron 2.15 eV from the conduction-band bottom, at a charge of 0. Methods can differ by half an eV or more on such a carrier, even on one structure.", "HSE06 often makes so wide a gap too narrow, by a few tenths of an eV or, in the widest, by over 2 eV, so levels may lie further from one edge or both than is given, and one just inside the true gap may be missed."], "on_the_method": {"known_error": "Twenty donors' levels were 0.13 eV from measured ones on average, but the eight deeper than 0.1 eV were 0.3 off and the worst 1.2."}}, "run_times": {"this_property": ["Our DFT code, r²SCAN single point (10 atoms, 4×4×4 k-mesh): 4 s on 4 vCPUs (Intel Xeon 6975P-C).", "Our DFT code, HSE06 single point (10 atoms, 4×4×4 k-mesh): 14 s on 16 vCPUs (Intel Xeon).", "Our DFT code, r²SCAN single point with band energies (10 atoms, 5×5×5 k-mesh, bands at 4 k-points): 8 s on 4 vCPUs (Intel Xeon).", "Our DFT code, r²SCAN DFPT Γ-point phonons, permittivity and Born charges with their ground state (10 atoms, 4×4×4 k-mesh, further k-points of its own for the field's response): 56 s on 4 vCPUs (Intel Xeon).", "pydefect, finite-size charge corrections, 15 runs: 2 to 3 s each on 4 vCPUs, summing to 37 s.", "Its runs, timed or not, include those on the perfect crystal, and the semilocal search for the defect's structures."]}}